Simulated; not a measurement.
{"formula": "AlTaO4", "space_group": "Pbcn", "property": "infrared spectrum", "method": {"name": "r²SCAN, from the harmonic vibrations at Γ and the Born charges", "program": "dft", "known_error": "In our tests of r²SCAN on 200 measured infrared and Raman lines of 41 crystals, half of the frequencies were within 1.6% and nine in ten within 7%, soft ones worst, but no intensity was compared with a measurement."}, "notes": ["By symmetry, the optical modes are 8Ag + 10B1g + 8B2g + 10B3g, seen in Raman spectra alone; 9B1u + 7B2u + 9B3u, seen in infrared spectra alone; and 8Au, seen in neither.", "The lines are at their harmonic, transverse frequencies. Stability away from Γ wasn't calculated. Only some are described one by one, mostly the strongest. Intensities are areas, averaged over directions and for a mole of the formula as it's written. A relative one has the largest as 100, and is null where symmetry forbids the line. Brackets give the direction of the field that is absorbed. Only the main shares of the kinetic energy are given. A line with no motion named may still stretch bonds.", "The values leave out spin–orbit coupling.", "The remaining notes are on the crystal's structure and ground state.", "In a wide-gap oxide of Ti, V, Nb, Ta, Mo or W, the gap in r²SCAN is typically 0 to 15% below the measured edge of absorption, by our tests."], "caution": "Some of these results are doubtful; see the notes after them.", "values": {"infrared_active_lines": 25, "strongest_line_cm-1": 437, "its_intensity_km_per_mol": 1106, "total_intensity_km_per_mol": 8193, "highest_polar_longitudinal_frequency_cm-1": 867, "lines": [{"frequency_cm-1": 90, "symmetry": "B1g", "relative_intensity": null, "raman_active": true, "kinetic_energy": "Ta 95%"}, {"frequency_cm-1": 178, "symmetry": "B3u (∥ a)", "relative_intensity": 93, "raman_active": false, "kinetic_energy": "O 55%, Ta 43%"}, {"frequency_cm-1": 200, "symmetry": "B1u (∥ c)", "relative_intensity": 51, "raman_active": false, "kinetic_energy": "Ta 43%, O 42%"}, {"frequency_cm-1": 296, "symmetry": "B2u (∥ b)", "relative_intensity": 54, "raman_active": false, "kinetic_energy": "O 73%, Ta 24%"}, {"frequency_cm-1": 410, "symmetry": "B3u (∥ a)", "relative_intensity": 60, "raman_active": false, "kinetic_energy": "Al 49%, O 48%", "motion": "stretches Al–O"}, {"frequency_cm-1": 437, "symmetry": "B1u (∥ c)", "relative_intensity": 100, "raman_active": false, "kinetic_energy": "O 72%, Al 27%", "motion": "stretches Ta–O"}, {"frequency_cm-1": 446, "symmetry": "B2u (∥ b)", "relative_intensity": 75, "raman_active": false, "kinetic_energy": "Al 78%, O 19%", "motion": "stretches Al–O"}, {"frequency_cm-1": 506, "symmetry": "B3u (∥ a)", "relative_intensity": 42, "raman_active": false, "kinetic_energy": "O 88%", "motion": "stretches Al–O and Ta–O"}, {"frequency_cm-1": 621, "symmetry": "B3u (∥ a)", "relative_intensity": 37, "raman_active": false, "kinetic_energy": "O 95%", "motion": "stretches Ta–O"}, {"frequency_cm-1": 870, "symmetry": "B2g", "relative_intensity": null, "raman_active": true, "kinetic_energy": "O 99%", "motion": "stretches Ta–O"}], "all_absorbing_lines_cm-1": [109, 132, 178, 200, 276, 287, 296, 357, 357, 402, 410, 424, 437, 446, 456, 494, 506, 510, 542, 554, 599, 618, 621, 638, 845], "their_relative_intensities": [14, 8, 93, 51, 2, 11, 54, 32, 31, 24, 60, 5, 100, 75, 1, 6, 42, 31, 0, 4, 11, 29, 37, 17, 2]}, "structure": {"cell": {"a": 4.473, "b": 11.287, "c": 4.758}, "sites": [["Al", "4c", 0, 0.0652, 0.25], ["Ta", "4c", 0, 0.3319, 0.25], ["O", "8d", 0.2261, 0.1873, 0.081], ["O", "8d", 0.2329, 0.0574, 0.577]], "relaxed_in": "r²SCAN", "starting_structure": "a measured one from the Crystallography Open Database"}, "ground_state": {"method": "r²SCAN", "program": "dft", "energy_above_hull_meV_per_atom": 0, "magnetic_order": "none"}, "notes_on_the_results": {"notes": ["The second strongest line, at 178 cm⁻¹, is 93% as strong as the strongest, so a small error could make them change places.", "The Born charges, as means over directions and each element's atoms, are 3.55 for Al, 6.68 for Ta and −2.56 for O."]}, "run_times": {"this_property": ["r²SCAN DFPT Γ-point phonons, permittivity and Born charges with their ground state (24 atoms, 40 k-points, 192-point k-mesh for the field's response in a reduced basis): 2.5 min on 16 vCPUs (AMD EPYC)."]}}